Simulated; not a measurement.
{"formula": "Ca2Cu(Te2O4F2)(TeO3)2", "space_group": "P-1", "property": "refractive index and optical absorption", "method": {"name": "r²SCAN by independent particles, moved to HSE06's gap, without excitons, local fields, phonons or spin–orbit coupling", "program": "dft", "known_error": "We have no test on magnets, and in our tests on 54 other crystals with direct gaps over 1.2 eV, it missed the refractive index measured below the gap by 3% on average."}, "notes": ["The onsets share the error of HSE06's gap. In our tests on nine magnetic oxides of copper, HSE06's gap was always wider than the measured one, by 1.4 eV on average.", "The remaining notes are on the crystal's structure and ground state.", "r²SCAN binds monovalent Cu in oxides too weakly against divalent Cu and the metal, by about 0.1 eV for each Cu atom in our test against measurement. So it makes Cu₂O unstable against CuO and Cu, though the real one is stable.", "r²SCAN can choose the wrong magnetic order, or give one to a crystal that really has none."], "caution": "Some of these results are doubtful; see the notes after them.", "values": {"refractive_index_at_long_wavelengths": 1.78, "electronic_permittivity": 3.18, "refractive_index_at_589_nm": 1.81, "refractive_index_at_589_nm_by_polarisation": {"at 52° from b": 1.73, "at 48° from a": 1.85, "at 42° from b": 1.86}, "birefringence_at_long_wavelengths": 0.112, "birefringence_at_589_nm": 0.123, "abbe_number": 40, "onset_of_direct_absorption_at_1_per_μm_eV": 4.08, "onset_above_band_gap_eV": 0.03, "onset_of_direct_absorption_at_10_per_μm_eV": 5.5, "direct_absorption_at_589_nm_per_μm": 0, "efficiency_of_an_ideal_solar_cell_0.5_μm_thick_by_direct_absorption_percent": 0.0}, "structure": {"cell": {"a": 5.371, "b": 7.252, "c": 9.071, "alpha": 67.15, "beta": 77.5, "gamma": 75.59}, "sites": [["Ca", "2i", 0.185, 0.0956, 0.5882], ["Cu", "1a", 0, 0, 0], ["Te", "2i", 0.3506, 0.5434, 0.6594], ["Te", "2i", 0.3846, 0.168, 0.1247], ["O", "2i", 0.1068, 0.0281, 0.1785], ["O", "2i", 0.162, 0.7908, 0.5532], ["O", "2i", 0.324, 0.4001, 0.5267], ["O", "2i", 0.3352, 0.0518, 0.8752], ["O", "2i", 0.4297, 0.1483, 0.3278], ["F", "2i", -0.0166, 0.5455, 0.207]], "relaxed_in": "r²SCAN", "starting_structure": "a calculated one from the Open Quantum Materials Database"}, "ground_state": {"method": "r²SCAN", "program": "dft", "energy_above_hull_meV_per_atom": 42, "magnetic_order": "antiferromagnetic"}, "notes_on_the_results": {"notes": ["Every transition is moved up by 2.18 eV, which makes the least direct gap 4.08 eV, as in HSE06. The band gap in HSE06 is 4.05 eV, and without phonons nothing is absorbed between the two.", "The transition across r²SCAN's least direct gap is forbidden or nearly so: its Kane energy 2|p|²/m is under 0.01 eV. No transition at that point up to 3.0 eV higher has a mean Kane energy of 1 eV.", "Some polarisation reaches 1 per μm at 4.08 eV, but from 4.16 to 4.63 eV none does, and only at 6.23 eV do they all. The first polarisation lies along a and the last at 37° from b, 79° apart. In between, the strongest absorption falls back to 0.00 per μm, at 4.27 eV.", "Up to 11 eV, the mean ε₂, smoothed by 0.1 eV, has peaks of 0.62 at 5.5 eV and 4.1 at 8.3 eV.", "The shift exceeds the gap that it corrects, so the strength of the absorption near the edge is uncertain. Where that absorption is strong, the index is uncertain too, even at long wavelengths. In a magnet one shift for all transitions is crude, and those within an ion's own shell, which colour many such crystals, are missing. Local fields, which are strong in a molecule or a molecular ion, would lower the index most along its bonds, and can halve the birefringence. If p, d or f levels of Te form a band edge, spin–orbit coupling mixes them, which can brighten a weak or forbidden transition, though not one that parity forbids, and can shrink the spread between polarisations.", "A weaker band lies below the main absorption, and the onset at 1 per μm may be either's.", "The remaining notes are on the crystal's structure and ground state.", "The crystal's relaxation moved far from the starting structure.", "Without a U, the gap in r²SCAN of a compound with moments on an open d shell can be several times too narrow."]}, "run_times": {"this_property": ["HSE06 single point with band energies (38 atoms, 12 k-points, bands at 7 k-points, spin-polarised): 93 s on 32 vCPUs (AMD EPYC).", "r²SCAN single point with independent-particle optics (38 atoms, 60 k-points, 324 bands, k·p interpolation between the k-points, spin-polarised): 3.4 min on 16 vCPUs (AMD EPYC).", "r²SCAN single point with independent-particle optics (38 atoms, 60 k-points, 1 k-point for the optics, 77 empty bands, spin-polarised): 1.8 min on 16 vCPUs (AMD EPYC).", "Together these used 2.2 vCPU-hours."]}}